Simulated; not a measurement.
{"formula": "La2CuAl", "space_group": "Imm2", "property": "electric field gradients and quadrupole couplings", "method": {"name": "r²SCAN", "program": "dft", "known_error": "In our tests on 74 crystals, 83 quadrupole couplings of various elements lay typically 10% from the measured ones, and within 25% four times in five, though small ones can be far off."}, "notes": ["The gradients are for atoms at rest. Vzz is the tensor's principal value of largest size. A coupling is the size of eQVzz/h, for the isotope's tabulated quadrupole moment Q (Stone, IAEA, INDC(NDS)-0833, 2021). A site's number counts its element's sites in the structure's order."], "caution": "Some of these results are doubtful; see the notes after them.", "structure": {"cell": {"a": 3.677, "b": 5.066, "c": 10.608}, "sites": [["La", "2a", 0, 0, 0], ["La", "2b", 0, 0.5, 0.1997], ["Cu", "2a", 0, 0, 0.4446], ["Al", "2b", 0, 0.5, 0.7893]], "relaxed_in": "r²SCAN", "starting_structure": "a calculated one from the Alexandria database"}, "values": {"sites": {"La1": {"Vzz_1e21_V_per_m2": -4.0, "asymmetry": 0.91, "isotope": "139La", "quadrupole_coupling_size_MHz": 19.9, "highest_NQR_line_MHz": 3.89}, "La2": {"Vzz_1e21_V_per_m2": -9.82, "asymmetry": 0.24, "isotope": "139La", "quadrupole_coupling_size_MHz": 48.9, "highest_NQR_line_MHz": 10.4}, "Cu": {"Vzz_1e21_V_per_m2": -1.72, "asymmetry": 0.45, "Vzz_axis": "along c", "isotope": "63Cu", "quadrupole_coupling_size_MHz": 9.14, "highest_NQR_line_MHz": 4.72}, "Al": {"Vzz_1e21_V_per_m2": 1.37, "asymmetry": 0.75, "isotope": "27Al", "quadrupole_coupling_size_MHz": 4.84, "highest_NQR_line_MHz": 1.33}}}, "ground_state": {"method": "r²SCAN", "program": "dft", "energy_above_hull_meV_per_atom": 46, "magnetic_order": "none"}, "notes_on_the_results": {"notes": ["By Löwdin's projections, Cu's d orbitals hold 9.70 electrons, and dxy + dx²−y² − (dxz + dyz)/2 − dz² is 0.00, with z along the axis of Vzz. These counts move charge from anions to cations, so they compare only between sites with like neighbours, and to about 0.03 electron. A positive imbalance makes Vzz more positive, but uneven p orbitals, which aren't counted, often outweigh it.", "At La1, La2 and Al, a coarser mesh of k-points may change the gradient by up to a quarter, or by 0.04 × 10²¹ V/m² where it is small.", "Where the asymmetry is near 1, Vzz's sign and axis say little.", "The remaining notes are on the crystal's structure and ground state.", "Another structure of this formula, one from Alexandria in space group P2_1/m, lies 19 meV per atom below the crystal."]}, "run_times": {"this_property": ["r²SCAN single point with electric field gradients, 2 runs (4 atoms): 15 s (4,096 k-points) and 67 s (10,368 k-points) on 16 vCPUs.", "r²SCAN single point (4 atoms, 2,560 k-points): 56 s on 4 vCPUs (Intel Xeon).", "Together these used 26 vCPU-minutes."]}}